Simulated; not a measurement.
{"formula": "SrCo2Al9", "space_group": "I4_1/amd", "property": "electric field gradients and quadrupole couplings", "method": {"name": "r²SCAN", "program": "dft", "known_error": "In our tests on 74 crystals, 83 quadrupole couplings of various elements lay typically 10% from the measured ones, and within 25% four times in five, though small ones can be far off."}, "notes": ["The gradients are for atoms at rest. Vzz is the tensor's principal value of largest size. A coupling is the size of eQVzz/h, for the isotope's tabulated quadrupole moment Q (Stone, IAEA, INDC(NDS)-0833, 2021). A site's number counts its element's sites in the structure's order.", "The remaining notes are on the crystal's structure and ground state.", "r²SCAN puts the magnetic metals Cr, Fe and Co too low in energy beside many of their compounds, so one that has been made can seem unstable, most of all where that element is among its competing phases."], "caution": "Some of these results are doubtful; see the notes after them.", "structure": {"origin_choice": 2, "cell": {"a": 10.606, "c": 6.851}, "sites": [["Sr", "4a", 0, 0.75, 0.125], ["Co", "8d", 0, 0, 0.5], ["Al", "4b", 0, 0.25, 0.375], ["Al", "32i", 0.1233, 0.0518, 0.1946]], "relaxed_in": "r²SCAN", "starting_structure": "a calculated one from the Alexandria database"}, "values": {"sites": {"Sr": {"Vzz_1e21_V_per_m2": -2.64, "asymmetry": 0.0, "isotope": "87Sr", "quadrupole_coupling_size_MHz": 19.5, "highest_NQR_line_MHz": 3.24}, "Co": {"Vzz_1e21_V_per_m2": 1.19, "asymmetry": 0.24, "isotope": "59Co", "quadrupole_coupling_size_MHz": 12.0, "highest_NQR_line_MHz": 2.57}, "Al1": {"Vzz_1e21_V_per_m2": 0.07, "asymmetry": 0.0, "Vzz_axis": "along c", "isotope": "27Al", "quadrupole_coupling_size_MHz": 0.259, "highest_NQR_line_MHz": 0.078}, "Al2": {"Vzz_1e21_V_per_m2": -1.82, "asymmetry": 0.19, "Vzz_axis": "at 30° to its shortest bond (to Co)", "isotope": "27Al", "quadrupole_coupling_size_MHz": 6.47, "highest_NQR_line_MHz": 1.93}}}, "ground_state": {"method": "r²SCAN", "program": "dft", "energy_above_hull_meV_per_atom": 89, "magnetic_order": "none"}, "notes_on_the_results": {"notes": ["By Löwdin's projections, Al1's p orbital along the axis of Vzz holds 0.77 electrons, and the two across it 0.73 each on average; Al2's p orbital along the axis of Vzz holds 0.81 electrons, and the two across it 0.71 each on average. These counts move charge from anions to cations, so they compare only between sites with like neighbours, and to about 0.03 electron. In our tests an imbalance of under 0.2 electron followed the gradient poorly.", "At Sr and Co, a coarser mesh of k-points may change the gradient by up to a quarter, or by 0.04 × 10²¹ V/m² where it is small.", "The remaining notes are on the crystal's structure and ground state.", "The crystal lies 89 meV per atom above another structure of this formula, one from the Materials Project in space group P6/mmm."]}, "run_times": {"this_property": ["r²SCAN single point with electric field gradients, 2 runs (24 atoms): 7 s (500 k-points) and 15 s (256 k-points) on 16 vCPUs.", "r²SCAN single point (24 atoms, 256 k-points): 21 s on 16 vCPUs (Intel Xeon).", "Together these used 11 vCPU-minutes."]}}